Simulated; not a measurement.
{"formula": "VMoO5", "space_group": "P4/n", "property": "lattice thermal conductivity", "of": {"temperature_K": 300}, "method": {"name": "the phonons' Boltzmann equation with three-phonon, four-phonon and isotope scattering but none by spins, and wave-like tunnelling between branches, on forces from r²SCAN+U+rVV10", "program": "The DFT code, phono3py 4.13 and FourPhonon 1.3, with our own scripts for the force constants", "known_error": "In our test of r²SCAN near 300 K on 44 crystals that are bonded in three dimensions, it lay typically 13% above single crystals' measured values and 50% above polycrystals', and one in ten was off by a factor of 2. None of those was a metal or a magnet, or held hydrogen."}, "notes": ["The conductivity is a mean over directions, for the perfect lattice as it is at 0 K, whether or not that survives to this temperature.", "The force constants were fitted to the forces in 100 randomly displaced supercells, with Born charges found by perturbation theory with PBEsol+U, on the crystal as relaxed in that.", "The forces are those of its antiferromagnetic order at 0 K. Heat that the spins carry is left out, and so is their scattering of phonons. In our test at 300 K, MnF₂, MnO and MnTe, and NiO and Fe₂O₃ with a U, came out at 0.7 to 1.4 times their measured conductivities, but Cr₂O₃ at 3.4 times.", "The strongest bonds set the cubic forces' share, which says little of a loosely held atom.", "The carriers' medians are weighted by the heat that each mode carries, and that of the free path needn't be the product of the other two. These medians follow whichever modes still carry the heat, so more scattering can raise them.", "The carriers' speed along a direction is only its part that way, and the figures that name no direction are of the mean.", "Branches are counted from the lowest at each wavevector.", "The phonons' mesh has 539 wavevectors, and a listed mode's share of the heat is that of all its equivalent wavevectors together. The modes nearest Γ also stand for the longer waves that the mesh misses, so their shares, and those of the lowest frequencies, depend on the mesh.", "Tunnelling between branches is in the conductivity, and is left out of the shares of the heat and of the medians. Tunnelling isn't calculated again for any figure in grains, with one isotope or without four-phonon scattering.", "The grains' walls are taken to scatter every phonon.", "The heat capacity and the diffusivity too are the vibrations' alone.", "Wavevectors q are in the reciprocal axes of the conventional cell.", "The remaining notes are on the crystal's structure and ground state.", "r²SCAN+U+rVV10 can choose the wrong magnetic order, or give one to a crystal that really has none.", "A U can give moments to a compound with one d electron that really has none, as it does the metal SrVO₃, and VO₂, whose ions really pair."], "structure": {"origin_choice": 2, "cell": {"a": 6.553, "c": 4.127}, "sites": [["V", "2c", 0.25, 0.25, 0.3434], ["Mo", "2a", 0.25, 0.75, 0], ["O", "2c", 0.25, 0.25, 0.7326], ["O", "8g", 0.0367, 0.6911, 0.7563]], "relaxed_in": "r²SCAN+U+rVV10 (U = 1 eV on V and 2.7 eV on Mo)", "starting_structure": "a measured one from the Crystallography Open Database"}, "values": {"conductivity_W_per_m_K": 5.7, "conductivity_by_axis_W_per_m_K": {"a": 7.1, "b": 7.1, "c": 2.9}, "isotopically_pure_conductivity_W_per_m_K": 5.8, "conductivity_in_100_nm_grains_W_per_m_K": 4.1, "lattice_thermal_diffusivity_mm2_per_s": 2.4, "isochoric_heat_capacity_MJ_per_m3_K": 2.37, "heat_carriers": {"median_free_path_nm": 26, "median_speed_km_per_s": 2.8, "median_lifetime_ps": 9.2, "percent_of_heat_capacity_that_carries_half_the_heat": 1.3}, "heat_carriers_along_the_best_direction": {"median_speed_km_per_s": 2.3, "median_lifetime_ps": 10, "percent_of_heat_capacity_that_carries_half_the_heat": 0.77}, "heat_carriers_along_the_worst_direction": {"median_speed_km_per_s": 1.8, "median_lifetime_ps": 5.4, "percent_of_heat_capacity_that_carries_half_the_heat": 1.1}, "frequency_below_which_heat_is_carried_cm-1": {"50%": 62, "90%": 241}, "percent_of_heat_by_frequency_cm-1": {"0 to 50": 38, "50 to 100": 33, "100 to 150": 11, "150 to 200": 6, "200 to 250": 4, "250 to 300": 3, "300 to 350": 2, "over 350": 4}, "percent_of_heat_by_branch": {"1": 20, "2": 28, "3": 21, "4": 7, "5": 1, "6": 2, "7 to 42": 21}, "modes_that_carry_the_most_heat": [{"branch": 2, "at": "q = (1/7, 0, 0)", "equivalent_wavevectors": 4, "frequency_cm-1": 23, "speed_km_per_s": 3.2, "lifetime_ps": 110, "percent_of_heat": 6.8}, {"branch": 3, "at": "q = (1/7, 0, 0)", "equivalent_wavevectors": 4, "frequency_cm-1": 40, "speed_km_per_s": 5.2, "lifetime_ps": 28, "percent_of_heat": 4.5}, {"branch": 2, "at": "q = (1/7, 0, 1/11)", "equivalent_wavevectors": 8, "frequency_cm-1": 32, "speed_km_per_s": 3.0, "lifetime_ps": 34, "percent_of_heat": 3.2}, {"branch": 3, "at": "q = (1/7, 0, 1/11)", "equivalent_wavevectors": 8, "frequency_cm-1": 49, "speed_km_per_s": 4.5, "lifetime_ps": 12, "percent_of_heat": 2.4}, {"branch": 3, "at": "q = (1/7, 1/7, 0)", "equivalent_wavevectors": 4, "frequency_cm-1": 51, "speed_km_per_s": 4.8, "lifetime_ps": 20, "percent_of_heat": 2.3}, {"branch": 2, "at": "q = (1/7, 1/7, 1/11)", "equivalent_wavevectors": 8, "frequency_cm-1": 47, "speed_km_per_s": 3.4, "lifetime_ps": 21, "percent_of_heat": 2.3}, {"branch": 2, "at": "q = (1/7, 1/7, 0)", "equivalent_wavevectors": 4, "frequency_cm-1": 41, "speed_km_per_s": 3.7, "lifetime_ps": 28, "percent_of_heat": 1.9}, {"branch": 3, "at": "q = (1/7, 1/7, 1/11)", "equivalent_wavevectors": 8, "frequency_cm-1": 58, "speed_km_per_s": 4.3, "lifetime_ps": 11, "percent_of_heat": 1.8}], "heat_capacity_weighted_anharmonic_linewidth_percent_of_frequency": 1.8, "cubic_forces_at_classical_thermal_displacements_percent_of_harmonic": 14, "four_phonon_percent_of_heat_carrying_phonons_scattering": 8, "tunnelling_percent_of_conductivity": 6}, "ground_state": {"method": "r²SCAN+U+rVV10", "program": "dft", "energy_above_hull_meV_per_atom": 5, "magnetic_order": "antiferromagnetic"}, "notes_on_the_results": {"notes": ["The conductivity would be 9% higher without four-phonon scattering, and 2% lower in the relaxation-time approximation.", "Our own correction for the longest sound waves, which phono3py's mesh samples poorly, gives 12% of the conductivity.", "A separate calculation of its harmonic spectrum, by frozen waves, found no imaginary mode at its own wavevectors.", "The remaining notes are on the crystal's structure and ground state.", "An estimate puts this formula's other structure higher. It rests on a stored DFT result in the DFT code's r²SCAN+U, shifted by a fit to the scale of the DFT code's r²SCAN+U+rVV10. Only the shift depends on a structure that a learned potential relaxed."]}, "run_times": {"this_property": ["Drawing of randomly displaced supercells: 2 s on 4 vCPUs (AMD EPYC).", "r²SCAN+U+rVV10 single point, 104 runs (spin-polarised): from 55 s (42 atoms, 12 k-points) to 8.6 min (70 atoms, 3×3×3 k-mesh) on 16 vCPUs, summing to 4.6 h.", "PBEsol+U single point, 4 runs (14 atoms, spin-polarised): from 6 s to 10 s (both of those: 24 k-points, light settings) on 4 vCPUs (AMD EPYC), summing to 32 s.", "PBEsol+U search for the lowest filling of the orbitals, 2 runs (14 atoms, 16 k-points, spin-polarised, light settings): 4 to 5 s each on 4 vCPUs (AMD EPYC).", "PBEsol+U relaxation, 2 runs (14 atoms, 48 k-points, spin-polarised): 26 s (4 steps) and 95 s (13 steps) on 4 vCPUs (AMD EPYC).", "PBEsol+U relaxation (14 atoms, 192 k-points, spin-polarised, 2 steps): 13 s on 16 vCPUs (AMD EPYC).", "PBEsol+U single point with band energies (14 atoms, 192 k-points, bands at 70 k-points, spin-polarised): 27 s on 16 vCPUs (AMD EPYC).", "PBEsol+U single point with band energies, 2 runs (14 atoms, 192 k-points, spin-polarised): 31 s (bands at 6 k-points) and 33 s (bands at 16 k-points) on 4 vCPUs (AMD EPYC).", "PBEsol+U DFPT permittivity and Born charges with their ground state (14 atoms, 72 k-points, 288-point k-mesh for the field's response in a reduced basis, spin-polarised): 95 s on 16 vCPUs (AMD EPYC).", "phono3py and FourPhonon, phonon Boltzmann transport with three-phonon scattering and randomly sampled four-phonon processes, after a fit of force constants to given forces (14 atoms, 539 three-phonon q-points): 3.2 min on 16 vCPUs (Intel Xeon).", "Together these used 75 vCPU-hours."]}}